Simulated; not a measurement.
{"conductor": "RhAl (CsCl type)", "boundary": "Σ9 (114)[1-10] symmetric tilt boundary", "disorientation_deg": 38.9, "series": ["The resistance of grain boundaries in RhAl (CsCl type): symmetric tilt about [1-10]", "The resistance of grain boundaries in RhAl (CsCl type): the misorientation of the (114) twin, on other planes through [1-10]", "The resistance of the Σ9 (114)[1-10] symmetric tilt boundary in cubic conductors"], "method": "Landauer transmission at zero bias between two semi-infinite perfect crystals, from plane-wave PAW DFT in our DFT code, in r²SCAN, PBEsol and LAK (the meta-GGA of Lebeda, Aschebrock and Kümmel), all on one structure. The junction's potential comes from a slab of 136 atoms, with about 15 Å or more of each crystal, k-points that span 38 Å or more, a Gaussian smearing of 0.1 eV and no search for lower electronic states. The program then solved that slab again with Fermi–Dirac occupations at 300 K, on k-points that it chose for an error of 1% in the resistance (91 inequivalent ones in r²SCAN, where the table of runs counts the first run's). Each crystal's potential comes from a bulk run of its own. The plane waves fade out smoothly around 450 eV in r²SCAN, 360 eV in PBEsol and 570 eV in LAK. The conductance per area, G, is averaged over the electrons' energies at 300 K, with the atoms at rest, and is summed over 681 inequivalent k-points in r²SCAN, which the program refined. With G₁ and G₂ the perfect crystals' ballistic conductances, the specific resistance is 1/G − (1/G₁ + 1/G₂)/2, a formula that takes the arriving electrons' directions to be randomised. 1 fΩ m² is 10⁻¹⁵ Ω m².", "structure_found_by": "The clean boundary is flat, ordered and at 0 K. 1,302 trials on interatomic potentials, ranked by the learned potential PET-MAD, proposed its forms, at the crystal's own composition. r²SCAN relaxed the best in a periodic bicrystal, whose boundaries are about 12 Å apart, and this is the lowest that ended soundly, or the simplest that ties with it. It was then set between two perfect crystals at r²SCAN's lattice, which were held at the offset of that bicrystal's grains, and r²SCAN relaxed the 19 Å between them again, in a slab with about 7 Å or more of each.", "tests": "On 15 ordered grain boundaries in 11 conductors, 25 Å of each crystal in the slab changed the resistance by at most 0.5%. Relaxing a region about 10 Å thicker around each of those boundaries changed its resistance by at most 2%. As a second code, SIESTA with TBtrans repeated 200 of our smaller ordered boundaries in PBEsol, on the same structures and by the same formula. Of those, 95 had a guest, and 183 were drawn at random. It gave no result on 2 more. Our DFT code's whole resistance differed from SIESTA's by a median 1.3%, and by at most 20%.", "lab_check": "We found no usable measurement of the resistance of a boundary or fault in such a compound. On elemental metals' clean boundaries this method missed its lab check, as in earlier studies, since real polycrystals resisted up to several times as much.", "results": {"r²SCAN": {"specific_resistance_fOhm_m2": 3.65, "conductance_per_fOhm_m2": 0.1703, "perfect_crystal's_ballistic_conductance_per_fOhm_m2": 0.451, "percent_of_channels_reflected": 62.3, "program's_estimate_of_the_k_sum's_error_in_the_conductance_percent": 0.7}, "PBEsol": {"specific_resistance_fOhm_m2": 3.55, "conductance_per_fOhm_m2": 0.175, "perfect_crystal's_ballistic_conductance_per_fOhm_m2": 0.461, "percent_of_channels_reflected": 62.1, "program's_estimate_of_the_k_sum's_error_in_the_conductance_percent": 0.7}, "LAK": {"specific_resistance_fOhm_m2": 3.81, "conductance_per_fOhm_m2": 0.164, "perfect_crystal's_ballistic_conductance_per_fOhm_m2": 0.436, "percent_of_channels_reflected": 62.4, "program's_estimate_of_the_k_sum's_error_in_the_conductance_percent": 0.7}}, "range_across_methods_as_percent_of_their_mean": 7.0, "resistivity_that_one_such_boundary_across_a_line_every_10_nm_would_add_uOhm_cm": {"r²SCAN": 36.5, "PBEsol": 35.5, "LAK": 38.1}, "copper_calculated_likewise": {"boundary": "Σ5 (210)[001] symmetric tilt boundary", "specific_resistance_fOhm_m2": {"r²SCAN": 0.142, "PBEsol": 0.14, "LAK": 0.146}, "this_boundary's_over_that": {"r²SCAN": 26, "PBEsol": 25, "LAK": 26}}, "the_boundary": {"about": "In r²SCAN, for the clean boundary in the periodic bicrystal. A bond joins unlike atoms within 3.22 Å. An atom is disturbed if its neighbours lie, as a root mean square, over a tenth of the shortest bond from their places in either grain.", "lattice_constants_A": [2.979, 2.979, 2.979], "energy_J_m2": 1.403, "excess_volume_A3_per_A2": 0.42, "repeat's_area_A2": 37.6, "the_boundary's_plane_is": "a glide plane", "disturbed_atoms_per_nm2": 42.5, "net_bonds_missing_per_nm2": 10.6, "shortest_distances_A": {"bicrystal": {"Al–Al": 2.7, "Al–Rh": 2.45, "Rh–Rh": 2.77}, "bulk": {"Al–Al": 2.98, "Al–Rh": 2.58, "Rh–Rh": 2.98}}}, "its_electrons": {"method": "r²SCAN", "percent_reflected_at_0.15_eV_below_the_Fermi_level_at_it_and_0.15_eV_above": [57, 62, 66], "least_and_most_Bader_charge_e": {"between_the_crystals": {"Al": [1.86, 2.15], "Rh": [-2.83, -1.51]}, "in_the_lower_crystal": {"Al": 2.15, "Rh": -2.15}}}, "structure": {"repeat_in_the_plane_A": [[4.2123, 0.0, 0.0], [0.0, 8.9356, 0.0]], "lower_crystal": {"fills_the_heights_below_A": 3.016, "vectors_A": [[4.2123, 0.0, 0.0], [0.0, 8.9356, 0.0], [-2.1061, 1.9857, 0.702]], "atoms_A": [["Rh", 0.0, 5.212, 4.069], ["Al", 0.0, 6.702, 6.175]]}, "atoms_between_A": [["Al", 0.0, 7.689, 3.368], ["Rh", 2.106, 3.221, 3.372], ["Al", 2.106, 0.736, 4.076], ["Rh", 0.0, 5.206, 4.063], ["Al", 0.0, 2.719, 4.778], ["Rh", 2.106, 7.191, 4.767], ["Al", 2.106, 4.703, 5.482], ["Rh", 0.0, 0.233, 5.47], ["Al", 0.0, 6.683, 6.184], ["Rh", 2.106, 2.217, 6.173], ["Rh", 0.0, 4.201, 6.858], ["Al", 2.106, 8.669, 6.91], ["Rh", 2.106, 6.185, 7.559], ["Al", 0.0, 1.708, 7.589], ["Rh", 0.0, 8.155, 8.276], ["Al", 2.106, 3.685, 8.312], ["Rh", 2.106, 1.219, 8.972], ["Al", 0.0, 5.685, 9.014], ["Rh", 0.0, 3.159, 9.675], ["Al", 2.106, 7.595, 9.75], ["Rh", 2.106, 5.142, 10.313], ["Al", 0.0, 0.731, 10.373], ["Rh", 0.0, 7.124, 11.158], ["Al", 2.106, 2.677, 11.383], ["Rh", 2.106, 0.197, 11.652], ["Al", 0.0, 4.621, 11.696], ["Al", 0.0, 0.153, 13.005], ["Rh", 2.106, 4.665, 13.049], ["Al", 2.106, 7.145, 13.318], ["Rh", 0.0, 2.656, 13.543], ["Al", 0.0, 5.199, 14.328], ["Rh", 2.106, 0.674, 14.388], ["Al", 2.106, 3.127, 14.951], ["Rh", 0.0, 7.627, 15.026], ["Al", 0.0, 1.217, 15.688], ["Rh", 2.106, 5.687, 15.729], ["Al", 2.106, 8.152, 16.389], ["Rh", 0.0, 3.687, 16.425], ["Al", 0.0, 6.176, 17.113], ["Rh", 2.106, 1.717, 17.142], ["Al", 2.106, 4.201, 17.791], ["Rh", 0.0, 8.669, 17.843], ["Al", 0.0, 2.215, 18.517], ["Rh", 2.106, 6.685, 18.528], ["Al", 2.106, 0.235, 19.219], ["Rh", 0.0, 4.701, 19.231], ["Al", 0.0, 7.186, 19.923], ["Rh", 2.106, 2.723, 19.934], ["Al", 2.106, 5.204, 20.625], ["Rh", 0.0, 0.738, 20.639], ["Al", 0.0, 3.221, 21.333], ["Rh", 2.106, 7.688, 21.329]], "upper_crystal": {"fills_the_heights_above_A": 21.685, "vectors_A": [[-4.2123, 0.0, 0.0], [0.0, -8.9356, 0.0], [2.1061, -1.9857, 0.702]], "atoms_A": [["Rh", 0.0, 3.723, 16.42], ["Al", 0.0, 2.234, 18.526]]}}, "run_times": ["r²SCAN relaxation between two leads, in our DFT code (92 atoms): 14 s on one H200.", "r²SCAN transmission in our DFT code (136 atoms): 171 s on one H200.", "PBEsol transmission in our DFT code (136 atoms): 149 s on one H200.", "LAK transmission in our DFT code (136 atoms): 218 s on one H200."]}